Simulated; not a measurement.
{"formula": "MnNi4Al", "space_group": "C2/m", "property": "plasma frequency and Fermi velocity", "method": {"name": "r²SCAN", "program": "The DFT code and BoltzTraP2 26.3.1", "known_error": "In our tests on 28 metals, its plasma frequencies missed the measured ones by 13% in the median and were mostly too high, most of all in the magnets Fe and FeSn, at 1.7 and 2.6 times the measured."}, "notes": ["BoltzTraP2 interpolated the bands from 8464 irreducible k-points. The sums over the Fermi surface are at 300 K, without spin–orbit coupling. The plasma frequency is Drude's, unscreened. All electrons are taken to have one mean free path λ, which isn't calculated. Correlations that make electrons heavier are left out.", "These are the figures of the magnetic order that is given, and can change much with that order.", "The remaining notes are on the crystal's structure and ground state.", "r²SCAN can give a metal moments that are too large, or that the real one lacks, and can choose the wrong order."], "structure": {"cell": {"a": 8.085, "b": 3.413, "c": 5.189, "beta": 108.38}, "sites": [["Mn", "2a", 0, 0, 0], ["Ni", "4i", 0.3321, 0, 0.1661], ["Ni", "4i", 0.3345, 0, 0.6648], ["Al", "2c", 0, 0, 0.5]], "relaxed_in": "r²SCAN", "starting_structure": "a calculated one from the Alexandria database"}, "values": {"plasma_frequency_eV": 3.6, "rms_fermi_velocity_1e5_m_per_s": 3.19, "resistivity_times_mean_free_path_1e-16_ohm_m2": 12.9, "lowest_plasma_frequency_eV": 2.49, "highest_plasma_frequency_eV": 4.24, "resistivity_times_mean_free_path_along_best_axis_1e-16_ohm_m2": 9.56, "resistivity_times_mean_free_path_along_worst_axis_1e-16_ohm_m2": 25.1}, "ground_state": {"method": "r²SCAN", "program": "dft", "energy_above_hull_meV_per_atom": 88, "magnetic_order": "antiferromagnetic"}, "notes_on_the_results": {"notes": ["The plasma frequency is 4.24 eV at 9° from c, 3.83 along b and 2.49 at 9° from the normal to the bc plane, with a root mean square of 3.60. On their own k-mesh, these sums have 0.55 states per eV and atom at the Fermi level.", "The resistivity times λ is 9.56 × 10⁻¹⁶ Ω m² at 8° from the normal to the ab plane, 11.4 along b and 25.1 at 8° from a, with a harmonic mean of 12.9."]}, "run_times": {"this_property": ["r²SCAN single point with band energies, 37 runs (12 atoms, 600 k-points, spin-polarised): from 21 s (bands at 382 k-points) to 68 s (bands at 320 k-points) on 16 vCPUs, summing to 23 min.", "BoltzTraP2, band interpolation and Boltzmann transport, 4 runs (12 atoms, 20 bands): from 8 s (154 irreducible k-points) to 87 s (3,052 irreducible k-points) on 4 vCPUs (AMD EPYC), summing to 2.0 min.", "BoltzTraP2, band interpolation and Boltzmann transport (12 atoms, 20 bands, 8,464 irreducible k-points): 3.5 min on 32 vCPUs (AMD EPYC).", "Together these used 8.3 vCPU-hours."]}}